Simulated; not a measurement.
{"material": "amorphous Ti₀.₉Dy₀.₁O₁.₉₅ on GaN", "family": "amorphous insulators on GaN and silicon carbide", "design": {"channel": "GaN", "host": "Ti", "guest": "Dy", "share": 0.1, "nitrogen": 0}, "what": "one cell of amorphous Ti₀.₉Dy₀.₁O₁.₉₅", "formula": "Dy4Ti32O70", "method": "Quenched from the melt with the learned potential PET-MAD, which also gave the vibrations, and relaxed with its cell in r²SCAN (our DFT code). The gap with vibrations is from one snapshot, so its difference from the gap at rest is noisy. A gap is at Γ. It passes over one filled level for every 20 anions, and up to as many empty ones that are spread over fewer than ten atoms. The number of empty levels that are passed over is 1 in r²SCAN, 1 in HSE06, and in dielectric-dependent PBE0 1 at rest and 0 in the snapshot. So those four gaps may not all end on the same level. With no empty level passed over in each, and the same filled ones, the gaps would be 3.22, 4.42, 4.94 and 4.81 eV. Our DFT code is version 0.2.0, and VASP is version 6.6.1, in our patched build r10. PET-MAD gives forces in two ways, as the gradient of its energy and by a quicker direct prediction, which needn't agree with it. This cell was quenched with the gradient, and the glasses in the method's own check against measurements with the direct forces. The optical permittivity is from r²SCAN in VASP.", "check_against_measurements": {"summary": "Barriers for holes were compared with 18 photoemission values from three groups, mostly of simple oxides on GaN. A change of insulator within one group's values was 0.63 eV off, against 1.03 eV for predicting no change, but among the metal oxides alone it was hardly better than predicting no change. Barriers for electrons failed the same check (1.6 eV off, no better than no change), and oxynitrides, the interface's own dipole and the other properties are unchecked.", "properties": {"barrier for holes": {"bar": "missed, with an error in a change of 0.63 eV, where 0.5 was allowed and predicting no change gives 1.03", "least_change_taken_as_resolved": "0.65 eV"}}, "failed": {"barrier for electrons": "an error in a change of 1.63 eV, against a bar of 0.50 and 1.60 for predicting no change"}}, "known_limit": "Against 12 measured cases on GaN and SiC, ten of this method's conduction edges were within about 0.8 eV, as often high as low. MgO's was about 3 eV too low, and that of an oxide of Al and Ti 1.5 eV too high. So a change in the barrier for electrons between insulators was no better than predicting none. Where our DFT code holds a lanthanide's 4f shell in the core, it uses pslibrary's PAW files with an added f projector. That projector was set by agreement with VASP, so a repeat in VASP isn't wholly independent.", "caveats": ["The learned potential treated Dy as Y. DFT has Dy with its 4f shell in the core, so the edges leave out any 4f levels.", "By our own rule, a cell is partly crystallised if its cations' strongest Bragg peak is over half a perfect crystal's. Glassy ones have 0.15 to 0.4 of it, and some lie between.", "The hybrid's gaps of these glasses can miss those of real films by about 2 eV either way. Silica's is 9.9 eV against a measured 8.9 (Afanas'ev and Stesmans, 2000), and MgO's barriers on GaN are 2.3 eV for holes and 0.1 for electrons, against a measured 1.2 and 2.8 (Supardan and colleagues, 2019)."], "quench_ps": 14.4, "partly_crystallised": false, "density_g_cm3": 3.812, "optical_permittivity_zz": 4.46, "gap_ev": {"r2scan": 3.396, "hse06": 4.607, "dielectric_dependent_pbe0": 5.127, "dielectric_dependent_pbe0_with_vibrations": 4.809}, "cations": {"Dy": {"anions_around": 7.5, "median_bond_angstrom": 2.366}, "Ti": {"anions_around": 5.188, "median_bond_angstrom": 1.905}}, "largest_force_left_ev_angstrom": 0.033, "structure_from_learned_potential": {"lattice_angstrom": [[11.302, 0.0, 0.0], [0.0, 11.302, 0.0], [0.0, 0.0, 11.302]], "sites_fractional": [["Ti", 0.3003, 0.2146, 0.0814], ["O", 0.9474, 0.6419, 0.8575], ["O", 0.6671, 0.0091, 0.9122], ["Ti", 0.5992, 0.082, 0.7786], ["O", 0.397, 0.0758, 0.4681], ["O", 0.3302, 0.4542, 0.8208], ["O", 0.5449, 0.6471, 0.5901], ["Ti", 0.1062, 0.1145, 0.2968], ["O", 0.3623, 0.2199, 0.7341], ["O", 0.1212, 0.8851, 0.4586], ["O", 0.5189, 0.4152, 0.6537], ["O", 0.9139, 0.7564, 0.3637], ["O", 0.902, 0.7072, 0.1512], ["O", 0.9637, 0.0268, 0.3088], ["Ti", 0.8981, 0.2794, 0.7768], ["Dy", 0.0239, 0.2084, 0.0181], ["Ti", 0.758, 0.9996, 0.5918], ["O", 0.776, 0.3844, 0.7229], ["Ti", 0.3919, 0.0706, 0.2869], ["Ti", 0.565, 0.125, 0.4748], ["O", 0.9067, 0.9558, 0.5558], ["Ti", 0.3101, 0.6307, 0.29], ["Ti", 0.9759, 0.9042, 0.4202], ["O", 0.0072, 0.4902, 0.1293], ["O", 0.8154, 0.5108, 0.0209], ["O", 0.3316, 0.7545, 0.1832], ["O", 0.1506, 0.561, 0.9661], ["Ti", 0.8491, 0.6288, 0.4773], ["O", 0.214, 0.0288, 0.6817], ["O", 0.6818, 0.6339, 0.7912], ["O", 0.8793, 0.6932, 0.6134], ["O", 0.7767, 0.2617, 0.9277], ["Ti", 0.6571, 0.4815, 0.7103], ["Ti", 0.5231, 0.0349, 0.0224], ["O", 0.7117, 0.0517, 0.4432], ["Ti", 0.9784, 0.611, 0.2514], ["O", 0.5395, 0.1571, 0.3146], ["O", 0.2652, 0.6029, 0.4461], ["O", 0.8781, 0.8865, 0.8437], ["Ti", 0.579, 0.6049, 0.4332], ["Dy", 0.6297, 0.5872, 0.9893], ["O", 0.0017, 0.5682, 0.4399], ["Dy", 0.7834, 0.1099, 0.2219], ["Ti", 0.8054, 0.408, 0.1674], ["Ti", 0.2326, 0.8585, 0.7184], ["Ti", 0.0428, 0.2656, 0.4912], ["O", 0.6258, 0.2653, 0.5146], ["Ti", 0.8374, 0.0337, 0.8988], ["O", 0.141, 0.5571, 0.6822], ["O", 0.7096, 0.8513, 0.636], ["Ti", 0.2268, 0.5694, 0.8152], ["Ti", 0.4475, 0.3493, 0.7779], ["Ti", 0.7691, 0.7656, 0.2382], ["O", 0.1407, 0.1206, 0.1422], ["Ti", 0.7323, 0.361, 0.4375], ["O", 0.0806, 0.8073, 0.7195], ["O", 0.3095, 0.8637, 0.5781], ["O", 0.3869, 0.0649, 0.1097], ["O", 0.1243, 0.124, 0.4835], ["O", 0.7149, 0.3073, 0.2803], ["O", 0.1811, 0.3417, 0.0793], ["O", 0.4297, 0.2921, 0.031], ["O", 0.1549, 0.3804, 0.5067], ["O", 0.245, 0.0129, 0.3278], ["O", 0.5136, 0.8289, 0.7931], ["O", 0.7497, 0.9148, 0.2265], ["O", 0.636, 0.708, 0.1554], ["O", 0.5851, 0.4378, 0.8675], ["O", 0.2884, 0.9192, 0.8633], ["Ti", 0.964, 0.5211, 0.9606], ["O", 0.9901, 0.2734, 0.6545], ["O", 0.4983, 0.8727, 0.0387], ["O", 0.7673, 0.0966, 0.7284], ["O", 0.0536, 0.2611, 0.3245], ["O", 0.1444, 0.6172, 0.2389], ["O", 0.2979, 0.7124, 0.795], ["O", 0.8393, 0.5154, 0.2913], ["O", 0.4868, 0.9294, 0.2746], ["O", 0.8865, 0.2775, 0.1443], ["O", 0.3351, 0.2303, 0.2457], ["O", 0.7085, 0.6981, 0.3923], ["O", 0.8774, 0.0576, 0.0496], ["O", 0.6391, 0.4115, 0.0964], ["O", 0.4708, 0.6797, 0.3345], ["Ti", 0.9347, 0.7653, 0.7562], ["Ti", 0.1427, 0.5356, 0.5212], ["O", 0.2179, 0.164, 0.9299], ["O", 0.8717, 0.3007, 0.4639], ["O", 0.9578, 0.138, 0.8482], ["O", 0.6212, 0.1579, 0.0843], ["Ti", 0.6094, 0.747, 0.6967], ["O", 0.7327, 0.5138, 0.5281], ["Ti", 0.2945, 0.0934, 0.8133], ["Ti", 0.1816, 0.4935, 0.1142], ["Ti", 0.4856, 0.7952, 0.1968], ["Dy", 0.5072, 0.335, 0.2287], ["O", 0.573, 0.0408, 0.6259], ["O", 0.5761, 0.2339, 0.8181], ["O", 0.9833, 0.3778, 0.8875], ["O", 0.455, 0.0602, 0.8781], ["Ti", 0.6348, 0.2917, 0.9697], ["O", 0.5656, 0.46, 0.3731], ["O", 0.3322, 0.4982, 0.1982], ["Ti", 0.2495, 0.0001, 0.5062], ["Ti", 0.4102, 0.795, 0.9096], ["O", 0.45, 0.6573, 0.9691]]}, "structure_after_r2scan": {"lattice_angstrom": [[11.273, 0.055, 0.045], [0.055, 11.368, 0.116], [0.045, 0.116, 11.224]], "sites_fractional": [["Ti", 0.3027, 0.2168, 0.0809], ["O", 0.9465, 0.6423, 0.855], ["O", 0.6689, 0.0098, 0.9137], ["Ti", 0.6004, 0.0843, 0.7785], ["O", 0.3994, 0.0763, 0.4683], ["O", 0.3332, 0.459, 0.8234], ["O", 0.5403, 0.6496, 0.5893], ["Ti", 0.1037, 0.113, 0.3007], ["O", 0.3637, 0.2222, 0.7375], ["O", 0.1185, 0.8896, 0.4553], ["O", 0.5196, 0.4165, 0.6538], ["O", 0.9116, 0.7539, 0.3612], ["O", 0.8988, 0.7042, 0.1489], ["O", 0.9595, 0.0287, 0.3123], ["Ti", 0.9029, 0.2836, 0.7778], ["Dy", 0.0246, 0.206, 0.0196], ["Ti", 0.7594, 0.9967, 0.5939], ["O", 0.7788, 0.3852, 0.7216], ["Ti", 0.3958, 0.0714, 0.2868], ["Ti", 0.5678, 0.1249, 0.4747], ["O", 0.9075, 0.9467, 0.5603], ["Ti", 0.307, 0.6314, 0.2858], ["Ti", 0.9722, 0.9004, 0.4192], ["O", 0.0056, 0.4879, 0.131], ["O", 0.8156, 0.509, 0.0205], ["O", 0.3292, 0.7567, 0.18], ["O", 0.1486, 0.5599, 0.966], ["Ti", 0.8467, 0.6286, 0.4772], ["O", 0.2152, 0.0309, 0.6836], ["O", 0.6804, 0.6317, 0.789], ["O", 0.8785, 0.6912, 0.6128], ["O", 0.7788, 0.2582, 0.9241], ["Ti", 0.658, 0.4817, 0.7087], ["Ti", 0.5262, 0.0329, 0.0227], ["O", 0.7159, 0.0521, 0.4434], ["Ti", 0.976, 0.6073, 0.2513], ["O", 0.5451, 0.1539, 0.3117], ["O", 0.2626, 0.6067, 0.4446], ["O", 0.8754, 0.8856, 0.8442], ["Ti", 0.5766, 0.6042, 0.4331], ["Dy", 0.6304, 0.5854, 0.988], ["O", 0.9995, 0.5654, 0.4392], ["Dy", 0.7791, 0.1094, 0.2241], ["Ti", 0.8062, 0.406, 0.1678], ["Ti", 0.2303, 0.8624, 0.7221], ["Ti", 0.0459, 0.2696, 0.4901], ["O", 0.626, 0.2642, 0.5126], ["Ti", 0.8404, 0.0338, 0.8993], ["O", 0.1412, 0.5566, 0.6816], ["O", 0.7095, 0.8491, 0.6388], ["Ti", 0.2266, 0.5718, 0.8147], ["Ti", 0.4484, 0.3508, 0.7805], ["Ti", 0.767, 0.7657, 0.2351], ["O", 0.1422, 0.12, 0.1465], ["Ti", 0.7326, 0.3636, 0.4368], ["O", 0.0789, 0.809, 0.7195], ["O", 0.3087, 0.8656, 0.58], ["O", 0.389, 0.0678, 0.1097], ["O", 0.1266, 0.1272, 0.486], ["O", 0.714, 0.3065, 0.2813], ["O", 0.1799, 0.3401, 0.0802], ["O", 0.4313, 0.2939, 0.0271], ["O", 0.1599, 0.3822, 0.5], ["O", 0.2485, 0.015, 0.3297], ["O", 0.5117, 0.8281, 0.7948], ["O", 0.7469, 0.915, 0.2227], ["O", 0.6357, 0.7077, 0.1525], ["O", 0.5862, 0.4373, 0.8673], ["O", 0.2869, 0.9202, 0.8672], ["Ti", 0.965, 0.5206, 0.9596], ["O", 0.9965, 0.2793, 0.6544], ["O", 0.4973, 0.8726, 0.0382], ["O", 0.7683, 0.0935, 0.7273], ["O", 0.0522, 0.2607, 0.3227], ["O", 0.1418, 0.6163, 0.2359], ["O", 0.2964, 0.7152, 0.7987], ["O", 0.8361, 0.512, 0.2928], ["O", 0.4867, 0.927, 0.2739], ["O", 0.885, 0.2746, 0.1432], ["O", 0.3386, 0.2306, 0.2452], ["O", 0.7051, 0.6984, 0.3906], ["O", 0.8789, 0.0576, 0.0506], ["O", 0.6392, 0.4097, 0.0953], ["O", 0.4682, 0.677, 0.3312], ["Ti", 0.9316, 0.7675, 0.7537], ["Ti", 0.1423, 0.5354, 0.5199], ["O", 0.2177, 0.1639, 0.932], ["O", 0.8729, 0.3049, 0.4658], ["O", 0.9597, 0.1385, 0.8469], ["O", 0.6226, 0.1572, 0.0844], ["Ti", 0.6052, 0.7461, 0.6961], ["O", 0.7286, 0.5151, 0.5284], ["Ti", 0.2952, 0.094, 0.815], ["Ti", 0.1805, 0.4906, 0.1153], ["Ti", 0.4846, 0.7943, 0.1963], ["Dy", 0.5091, 0.3359, 0.231], ["O", 0.5733, 0.0405, 0.6269], ["O", 0.5773, 0.2346, 0.8191], ["O", 0.9858, 0.3777, 0.8893], ["O", 0.4564, 0.0586, 0.8781], ["Ti", 0.6367, 0.2902, 0.9702], ["O", 0.5669, 0.4612, 0.371], ["O", 0.3313, 0.4984, 0.1974], ["Ti", 0.2505, 0.0016, 0.5055], ["Ti", 0.4077, 0.7937, 0.9131], ["O", 0.4499, 0.6564, 0.9741]]}, "run_times": ["r²SCAN and HSE06 on the channel's crystal in our DFT code (4 atoms): 11 s on 16 vCPUs (Intel Xeon).", "melt and quench of the insulator on the channel with PET-MAD, 10 runs (286 atoms): 1,099 to 1,858 s each on 16 vCPUs (AMD EPYC).", "r²SCAN relaxation of the stack in our DFT code, 10 runs (376 atoms): 395 to 1,068 s each on 16 vCPUs (AMD EPYC, Intel Xeon).", "melt, quench and vibrations of the glass with PET-MAD, on its energy's gradient, 6 runs (106 atoms): 3,571 to 3,688 s each on 4 vCPUs (AMD EPYC).", "r²SCAN relaxation of the glass in our DFT code, 6 runs (106 atoms): 154 to 580 s each on 16 vCPUs (AMD EPYC).", "levels of the glass in our DFT code, once with HSE06 and twice with dielectric-dependent PBE0, 6 runs (106 atoms): 345 to 562 s each on 16 vCPUs (AMD EPYC, Intel Xeon)."]}